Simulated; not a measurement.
{"material": "Bi(0001) on CeO₂(111) (fluorite structure)", "family": "metal films on oxides and halides", "design": {"metal": "Bi(0001)", "substrate": "CeO2(111)"}, "interface": "Bi(0001) on CeO₂(111) (fluorite structure)", "metal_structure": "α-arsenic", "model": "A clean film on a clean face, at 0 K. It is strained to a common cell with at least six of its atoms to a layer, and never to a smaller one or a multiple of that, even where the two lattices match, so it usually meets the face at many different sites. The work of adhesion is the work to part them, or twice the metal's surface energy if that is less. The contact angle follows from it by the Young–Dupré equation.", "method": "r²SCAN+rVV10 with PAW at 450 eV, in the DFT code. The learned potential PET-MAD searched for the face's reconstruction and the film's placing, and DFT relaxed the lowest that it found, with the ceramic's lower half held and the film's outer layers rigid. There is no dipole correction. The metal's surface energy is for the film's own strain, by r²SCAN+rVV10, with its own PAW datasets and a smooth cutoff centred on 330 eV. The crystal was strained in the plane as the film is, and its planes' spacing was relaxed. A slab of eight such planes, with one cell in the plane and so no room to reconstruct, was relaxed, and counted from that crystal. With no strain that method gives 0.31 J/m², against 0.31 at 450 eV in the DFT code. Each material's crystal, the ceramic's surface energy and an insulator's band edges were calculated once beforehand, and aren't among this design's timed runs. The crystals and edges are from the DFT code, and a surface energy whose method isn't given above is from the DFT code.", "check_against_measurements": {"summary": "The work of adhesion was compared with published wetting, mostly read at second hand (Harding 1970, Ogino 1973, Li 1992, Gladkikh 2015, and others). Nearly all is of liquid drops, whose works were divided by 0.78, the median ratio of the liquids' measured tensions to the calculated surface energies. On 46 pairs, changes were 0.73 J/m² off, against 0.84 for predicting none, but changes of substrate alone were no better than predicting none, and Fe, Co and Ni on silica came out about 1 J/m² too low. So the least change is supported only for a change of metal. A single contact angle, fitted to all pairs, does better, at 0.60. Pairs that reacted in the laboratory were left out, though some are allowed here, such as Ti on MgO. The angle was not scored, and the height and the barrier are unchecked. Three pairs that were found later, on Y₂O₃ and BaTiO₃, were missed by 0.4 to 0.6 J/m², and leave those figures nearly as they are. Only 16 of the listed crystals were compared, so the rest are unchecked, as are films of Sb, Bi and compounds.", "properties": {"work of adhesion": {"bar": "missed, with an error in a change of 0.73 J/m² where at most 0.45 was allowed, and 73% of signs right where 80% were needed", "least_change_taken_as_resolved": "0.8 J/m²"}}, "failed": {"a work of adhesion's change between two substrates": "an error in a change of 0.68 J/m², against a bar of 0.45 and 0.60 for predicting no change"}}, "warnings": ["A barrier below about 1 eV may be no barrier at all, since r²SCAN's Fermi level stops near its own conduction edge, which lies up to 0.8 eV below HSE06's.", "There is no Hubbard U, and no spin unless the metal is a magnet, so electrons that pass to the oxide's cations are poorly described.", "There is no spin–orbit coupling, which weakens the bonds of metallic bismuth, and lowers the conduction edge of a compound of lead or bismuth."], "caution": "Some of these results are doubtful; see the notes after them.", "work_of_adhesion_J_per_m2": 0.39, "work_to_part_J_per_m2": 0.39, "work_to_part_before_sides_relax_J_per_m2": 0.42, "work_to_part_by_PET_MAD_J_per_m2": 0.26, "given_back_as_sides_relax_J_per_m2": {"film": 0.01, "ceramic": 0.03}, "contact_angle_degrees": 57, "metal_surface_energy_J_per_m2": 0.25, "ceramic_surface_energy_mean_of_both_faces_J_per_m2": 1.06, "first_layer_above_highest_ceramic_atom_angstrom": 2.73, "first_layer_to_nearest_ceramic_atom": {"Bi–O": {"least_angstrom": 2.79, "mean_angstrom": 3.1, "film_atoms": 7, "film_atoms_near_the_least": 3, "near_means_within_angstrom": 0.35}, "Bi–Ce": {"least_angstrom": 3.71, "mean_angstrom": 3.86, "film_atoms": 7, "film_atoms_near_the_least": 7, "near_means_within_angstrom": 0.35}}, "in_the_top_angstrom_of_a_cell_of_the_bare_face": "1 O and 1 Ce", "area_angstrom2": 114.5, "film_principal_strains": [-0.0385, -0.0385], "angle_as_laid_between_film_shortest_in_plane_bond_and_face_shortest_repeat_degrees": 19.1, "k_mesh": [3, 3, 1], "electron_barrier_with_HSE06_edges_eV": 0.95, "ceramic_HSE06_gap_on_its_mesh_eV": 3.7, "barrier_range_over_the_middle_atoms_eV": 0.14, "barrier_definition": "The bulk's HSE06 conduction edge, lined up on the electrostatic potential at the slab's middle atoms, less the slab's r²SCAN+rVV10 Fermi level. The range is the span of those atoms' line-ups. That span is between single sites of a thin, relaxed slab, and isn't the mean's error. In 173 test designs the innermost atoms alone moved the mean by at most about 0.25 eV.", "bulk_HSE06_and_r2SCAN_edges_seconds_on_16_CPUs": 5, "crystals": ["Bi is indexed in R-3m, with a = 4.521 Å, c = 12.034 Å, as DFT relaxed it. It started from the Crystallography Open Database's entry 9009658, which PET-MAD relaxed first."], "structure_relaxed_by_PET_MAD": {"cell_angstrom": [[5.75, 9.959, 0.0], [-11.5, 0.0, 0.0], [0.0, 0.0, 31.761]], "elements": ["O", "O", "O", "O", "O", "O", "O", "O", "O", "Ce", "Ce", "Ce", "Ce", "Ce", "Ce", "Ce", "Ce", "Ce", "O", "O", "O", "O", "O", "O", "O", "O", "O", "O", "O", "O", "O", "O", "O", "O", "O", "O", "Ce", "Ce", "Ce", "Ce", "Ce", "Ce", "Ce", "Ce", "Ce", "O", "O", "O", "O", "O", "O", "O", "O", "O", "O", "O", "O", "O", "O", "O", "O", "O", "O", "Ce", "Ce", "Ce", "Ce", "Ce", "Ce", "Ce", "Ce", "Ce", "O", "O", "O", "O", "O", "O", "O", "O", "O", "Bi", "Bi", "Bi", "Bi", "Bi", "Bi", "Bi", "Bi", "Bi", "Bi", "Bi", "Bi", "Bi", "Bi", "Bi", "Bi", "Bi", "Bi", "Bi", "Bi", "Bi", "Bi", "Bi", "Bi", "Bi", "Bi", "Bi", "Bi", "Bi", "Bi", "Bi", "Bi", "Bi", "Bi", "Bi", "Bi", "Bi", "Bi", "Bi", "Bi", "Bi", "Bi"], "positions_angstrom": [[-3.835, 2.213, 5.5], [-1.918, 5.532, 5.5], [-0.001, 8.852, 5.5], [-0.001, 2.213, 5.5], [1.915, 5.532, 5.5], [3.832, 8.852, 5.5], [-7.668, 2.213, 5.5], [-5.751, 5.532, 5.5], [-3.835, 8.852, 5.5], [-5.751, 1.107, 6.263], [-3.835, 4.426, 6.263], [-1.918, 7.746, 6.263], [-1.918, 1.107, 6.263], [-0.002, 4.426, 6.263], [1.915, 7.746, 6.263], [-9.585, 1.107, 6.263], [-7.668, 4.426, 6.263], [-5.751, 7.746, 6.263], [-1.918, 9.959, 7.05], [-5.751, 3.319, 7.05], [-3.834, 6.639, 7.05], [1.915, 9.959, 7.05], [-1.918, 3.319, 7.05], [-0.001, 6.639, 7.05], [5.749, 9.959, 7.05], [1.915, 3.319, 7.05], [3.832, 6.639, 7.05], [-5.751, 1.106, 8.576], [-3.834, 4.426, 8.576], [-1.918, 7.745, 8.576], [-1.918, 1.106, 8.576], [-0.001, 4.426, 8.576], [1.915, 7.745, 8.576], [-9.584, 1.106, 8.576], [-7.668, 4.426, 8.576], [-5.751, 7.745, 8.576], [-7.666, 0.0, 9.373], [-5.75, 3.32, 9.373], [-3.833, 6.639, 9.373], [-3.833, 0.0, 9.373], [-1.917, 3.32, 9.373], [-0.0, 6.639, 9.373], [0.0, 0.0, 9.373], [1.917, 3.32, 9.373], [3.833, 6.639, 9.373], [-3.832, 2.224, 10.174], [-1.927, 5.549, 10.187], [0.015, 8.851, 10.182], [-0.007, 2.209, 10.184], [1.918, 5.524, 10.187], [3.829, 8.85, 10.176], [-7.668, 2.209, 10.174], [-5.755, 5.525, 10.167], [-3.819, 8.862, 10.174], [-1.895, 9.951, 11.72], [-5.759, 3.325, 11.713], [-3.879, 6.657, 11.73], [1.932, 9.982, 11.725], [-1.919, 3.34, 11.722], [0.003, 6.64, 11.729], [5.752, 9.94, 11.73], [1.91, 3.3, 11.731], [3.838, 6.638, 11.732], [-3.838, 2.24, 12.506], [-1.93, 5.554, 12.514], [0.026, 8.861, 12.519], [-0.016, 2.227, 12.514], [1.901, 5.509, 12.521], [3.815, 8.852, 12.501], [-7.653, 2.2, 12.508], [-5.77, 5.501, 12.495], [-3.8, 8.874, 12.496], [-5.74, 1.129, 13.318], [-3.865, 4.427, 13.31], [-1.94, 7.735, 13.302], [-1.892, 1.15, 13.338], [0.009, 4.424, 13.304], [1.91, 7.789, 13.312], [-9.542, 1.056, 13.34], [-7.674, 4.402, 13.327], [-5.811, 7.754, 13.454], [-8.656, 10.554, 15.873], [-1.17, 9.124, 16.043], [-4.51, 12.14, 15.896], [3.786, 14.884, 16.085], [-0.343, 13.466, 15.865], [-3.733, 16.289, 16.072], [-5.218, 7.758, 15.81], [-6.135, 10.139, 17.477], [-10.209, 8.727, 17.748], [-2.03, 11.604, 17.542], [-5.288, 14.368, 17.802], [2.073, 12.92, 17.605], [-1.133, 15.846, 17.54], [-2.818, 7.286, 17.76], [-7.839, 8.243, 20.637], [-0.446, 6.82, 20.637], [-3.732, 9.665, 20.637], [-7.018, 12.511, 20.637], [0.375, 11.088, 20.637], [-2.911, 13.934, 20.637], [1.196, 15.356, 20.637], [-8.661, 10.614, 22.25], [-1.268, 9.191, 22.25], [-4.554, 12.037, 22.25], [3.66, 14.882, 22.25], [-0.446, 13.459, 22.25], [-3.732, 16.305, 22.25], [-5.375, 7.768, 22.25], [-6.196, 10.14, 24.648], [-10.303, 8.717, 24.648], [-2.089, 11.562, 24.648], [-5.375, 14.408, 24.648], [2.018, 12.985, 24.648], [-1.268, 15.831, 24.648], [-2.911, 7.294, 24.648], [-7.839, 8.243, 26.261], [-0.446, 6.82, 26.261], [-3.732, 9.665, 26.261], [-7.018, 12.511, 26.261], [0.375, 11.088, 26.261], [-2.911, 13.934, 26.261], [1.196, 15.356, 26.261]]}, "structure_relaxed_by_DFT": {"cell_angstrom": [[5.75, 9.959, 0.0], [-11.5, 0.0, 0.0], [0.0, 0.0, 31.761]], "elements": ["O", "O", "O", "O", "O", "O", "O", "O", "O", "Ce", "Ce", "Ce", "Ce", "Ce", "Ce", "Ce", "Ce", "Ce", "O", "O", "O", "O", "O", "O", "O", "O", "O", "O", "O", "O", "O", "O", "O", "O", "O", "O", "Ce", "Ce", "Ce", "Ce", "Ce", "Ce", "Ce", "Ce", "Ce", "O", "O", "O", "O", "O", "O", "O", "O", "O", "O", "O", "O", "O", "O", "O", "O", "O", "O", "Ce", "Ce", "Ce", "Ce", "Ce", "Ce", "Ce", "Ce", "Ce", "O", "O", "O", "O", "O", "O", "O", "O", "O", "Bi", "Bi", "Bi", "Bi", "Bi", "Bi", "Bi", "Bi", "Bi", "Bi", "Bi", "Bi", "Bi", "Bi", "Bi", "Bi", "Bi", "Bi", "Bi", "Bi", "Bi", "Bi", "Bi", "Bi", "Bi", "Bi", "Bi", "Bi", "Bi", "Bi", "Bi", "Bi", "Bi", "Bi", "Bi", "Bi", "Bi", "Bi", "Bi", "Bi", "Bi", "Bi"], "positions_angstrom": [[-3.835, 2.213, 5.5], [-1.918, 5.532, 5.5], [-0.001, 8.852, 5.5], [-0.001, 2.213, 5.5], [1.915, 5.532, 5.5], [3.832, 8.852, 5.5], [-7.668, 2.213, 5.5], [-5.751, 5.532, 5.5], [-3.835, 8.852, 5.5], [-5.751, 1.107, 6.263], [-3.835, 4.426, 6.263], [-1.918, 7.746, 6.263], [-1.918, 1.107, 6.263], [-0.002, 4.426, 6.263], [1.915, 7.746, 6.263], [-9.585, 1.107, 6.263], [-7.668, 4.426, 6.263], [-5.751, 7.746, 6.263], [-1.918, 9.959, 7.05], [-5.751, 3.319, 7.05], [-3.834, 6.639, 7.05], [1.915, 9.959, 7.05], [-1.918, 3.319, 7.05], [-0.001, 6.639, 7.05], [5.749, 9.959, 7.05], [1.915, 3.319, 7.05], [3.832, 6.639, 7.05], [-5.751, 1.106, 8.576], [-3.834, 4.426, 8.576], [-1.918, 7.745, 8.576], [-1.918, 1.106, 8.576], [-0.001, 4.426, 8.576], [1.915, 7.745, 8.576], [-9.584, 1.106, 8.576], [-7.668, 4.426, 8.576], [-5.751, 7.745, 8.576], [-7.666, 0.0, 9.373], [-5.75, 3.32, 9.373], [-3.833, 6.639, 9.373], [-3.833, 0.0, 9.373], [-1.917, 3.32, 9.373], [0.0, 6.639, 9.373], [0.0, 0.0, 9.373], [1.917, 3.32, 9.373], [3.833, 6.639, 9.373], [-3.839, 2.219, 10.184], [-1.918, 5.538, 10.186], [0.008, 8.854, 10.185], [-0.006, 2.216, 10.182], [1.911, 5.525, 10.185], [3.832, 8.849, 10.184], [-7.667, 2.209, 10.187], [-5.753, 5.531, 10.184], [-3.83, 8.854, 10.184], [-1.904, 9.954, 11.721], [-5.76, 3.32, 11.724], [-3.851, 6.642, 11.719], [1.924, 9.978, 11.721], [-1.928, 3.325, 11.719], [0.004, 6.648, 11.723], [5.752, 9.959, 11.716], [1.917, 3.3, 11.726], [3.827, 6.633, 11.715], [-3.843, 2.232, 12.487], [-1.921, 5.541, 12.494], [0.012, 8.858, 12.487], [-0.007, 2.221, 12.484], [1.908, 5.522, 12.491], [3.829, 8.848, 12.476], [-7.666, 2.201, 12.502], [-5.761, 5.526, 12.481], [-3.825, 8.853, 12.48], [-5.744, 1.115, 13.323], [-3.858, 4.426, 13.308], [-1.935, 7.728, 13.303], [-1.887, 1.136, 13.324], [0.005, 4.427, 13.29], [1.921, 7.78, 13.303], [-9.554, 1.066, 13.324], [-7.688, 4.425, 13.318], [-5.786, 7.744, 13.313], [-8.638, 10.556, 16.027], [-1.229, 9.129, 16.068], [-4.582, 12.086, 16.045], [3.74, 14.9, 16.15], [-0.378, 13.47, 15.935], [-3.742, 16.291, 16.129], [-5.282, 7.773, 16.052], [-6.171, 10.144, 17.743], [-10.284, 8.715, 17.809], [-2.05, 11.59, 17.626], [-5.334, 14.394, 17.867], [2.034, 12.952, 17.704], [-1.203, 15.793, 17.705], [-2.873, 7.302, 17.829], [-7.802, 8.24, 20.445], [-0.409, 6.817, 20.445], [-3.695, 9.662, 20.445], [-6.981, 12.508, 20.445], [0.412, 11.085, 20.445], [-2.874, 13.93, 20.445], [1.233, 15.353, 20.445], [-8.624, 10.611, 22.058], [-1.231, 9.188, 22.058], [-4.516, 12.034, 22.058], [3.698, 14.879, 22.058], [-0.409, 13.456, 22.058], [-3.695, 16.302, 22.058], [-5.338, 7.765, 22.058], [-6.159, 10.136, 24.456], [-10.266, 8.714, 24.456], [-2.052, 11.559, 24.456], [-5.338, 14.405, 24.456], [2.055, 12.982, 24.456], [-1.231, 15.827, 24.456], [-2.874, 7.291, 24.456], [-7.802, 8.24, 26.069], [-0.409, 6.817, 26.069], [-3.695, 9.662, 26.069], [-6.981, 12.508, 26.069], [0.412, 11.085, 26.069], [-2.874, 13.93, 26.069], [1.233, 15.353, 26.069]]}, "notes_on_the_results": {"warnings": ["To fit the cell, the film's area is reduced by over 5%. The metal's surface energy is that strained film's. The comparison with measurements used unstrained ones, so it doesn't test this one.", "The work to part, the contact angle and any cap on the work of adhesion are the strained film's too. A thick film or a drop would shed the strain, and its values would need a less strained cell."]}, "run_times": ["search of a film's placings with PET-MAD (123 atoms): 99 s on 16 vCPUs (AMD EPYC).", "r²SCAN+rVV10 relaxation of a slab, 4 runs (81 to 123 atoms): 671 to 6,922 s each on 16 vCPUs (AMD EPYC, Intel Xeon).", "r²SCAN+rVV10 relaxation of a slab, 2 runs (42 atoms): 46 to 82 s each on 16 vCPUs (AMD EPYC).", "r²SCAN+rVV10 levels of a slab (123 atoms): 1,094 s on 16 vCPUs (AMD EPYC).", "r²SCAN+rVV10 relaxation of a metal's crystal and slab, 2 runs (2 to 8 atoms): 14 to 65 s each on 16 vCPUs (AMD EPYC, Intel Xeon)."]}